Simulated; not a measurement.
{"formula": "Y2ScRhPd2Sn3", "space_group": "Amm2", "property": "orbital make-up of the electronic states", "method": {"name": "r²SCAN, with Löwdin's projections of the states", "program": "our DFT code", "known_error": "In our tests on 61 crystals, our DFT code and VASP agreed within 0.05 eV on a centre and 1 point on a share nine times in ten, but another choice of orbitals often changes a share by 10 to 60% of itself, and typically moves a centre by 0.1 eV, or by 0.3 for an early metal's d and 0.7 for a metal's p."}, "notes": ["Our DFT code projects the states on free atoms' orbitals, made orthogonal by Löwdin's method, and our own script averages over energy, so counts and shares are approximate.", "A shell's centre is the mean energy of the middle 80% of its filled states, over all its element's atoms, and its marks are the means around their 10% and 90% points. Its count includes its share of the bonds, so a formally empty shell has one too.", "Energies are from the Fermi level, and states are counted down to −12 eV, or −17 for Y 4d, Sc 3d, Sn 5s and Sn 5p. A shell may have gaps between its marks, so its centre is a mean and needn't be a level. Weight in a distant band can pull a mark far out, and the centre too.", "Densities of states are of both spins, and are converged to about 5%, except beside narrow peaks and in dips. Those at the Fermi level are averaged over about 0.1 eV, so beside a steep edge they take in its tail.", "The rest of the states lies in shells that aren't named, such as most elements' outer s, or in no orbital, as between the atoms. Most metals' empty p shells aren't projected on, so their neighbours' counts and shares take in part of that weight.", "The d shells of Y and Sc are wide enough to take in part of the neighbours' states, so their weight in the filled states and at the Fermi level can be too high.", "These states are calculated without spin–orbit coupling, which would split Sn 5p."], "values": {"filled_shells": {"Y 4d": {"electrons_per_atom": 2.1, "centre_eV": -2.51, "lower_mark_eV": -6.4, "upper_mark_eV": -0.4}, "Sc 3d": {"electrons_per_atom": 1.7, "centre_eV": -2.05, "lower_mark_eV": -5.2, "upper_mark_eV": -0.3}, "Rh 4d": {"electrons_per_atom": 8.4, "centre_eV": -2.67, "lower_mark_eV": -4.4, "upper_mark_eV": -1.2}, "Pd 4d": {"electrons_per_atom": 9.3, "centre_eV": -3.5, "lower_mark_eV": -4.3, "upper_mark_eV": -2.4}, "Sn 5s": {"electrons_per_atom": 1.3, "centre_eV": -7.91, "lower_mark_eV": -9.4, "upper_mark_eV": -3.8}, "Sn 5p": {"electrons_per_atom": 2.9, "centre_eV": -2.91, "lower_mark_eV": -5.3, "upper_mark_eV": -0.7}}, "states_at_the_fermi_level_per_eV_per_atom": 0.38, "mean_states_per_eV_per_atom_in_ranges_from_the_fermi_level": {"−1.5 to 0 eV": 0.56, "−0.3 to 0 eV": 0.41, "0 to 0.3 eV": 0.34, "0 to 1.5 eV": 0.53}, "shares_at_the_fermi_level_percent": {"Y 4d": 31, "Sn 5p": 21, "Sc 3d": 18, "Pd 4d": 7, "Rh 4d": 6, "Sn 5s": 1, "the rest": 17}, "states_at_the_fermi_level_per_eV_per_atom_of_its_element": {"Y 4d": 0.52, "Sc 3d": 0.62, "Rh 4d": 0.19, "Pd 4d": 0.11, "Sn 5s": 0.012, "Sn 5p": 0.24}}, "structure": {"cell": {"a": 3.727, "b": 13.151, "c": 7.597}, "sites": [["Y", "4d", 0, 0.1996, 0], ["Sc", "2a", 0, 0, 0.4054], ["Rh", "2a", 0, 0, 0.7955], ["Pd", "4e", 0.5, 0.1623, 0.3027], ["Sn", "2b", 0.5, 0, 0.0671], ["Sn", "4e", 0.5, 0.1294, 0.6653]], "relaxed_in": "r²SCAN", "starting_structure": "a calculated one from the Open Quantum Materials Database"}, "ground_state": {"method": "r²SCAN", "program": "our DFT code", "energy_above_hull_meV_per_atom": 12, "magnetic_order": "none"}, "notes_on_the_results": {"notes": ["Within 1.5 eV of the Fermi level the density of states, per eV and atom and averaged over about 0.1 eV, is highest (1.00) at +1.45 eV. Within 1.5 eV of the Fermi level it is lowest (0.29) at +0.35 eV."]}, "run_times": {"this_property": ["Our DFT code, r²SCAN single point with density of states (9 atoms, 360 k-points, 1,800-point k-mesh for the density of states): 40 s on 16 vCPUs (AMD EPYC)."]}}